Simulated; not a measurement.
{"formula": "NdEr3S6", "space_group": "P2_1/m", "property": "point defect", "of": {"defect": "Mg on Nd's site"}, "method": {"name": "r²SCAN supercell at one k-point, searched from several starting structures in PBEsol, corrected for its size, and set against HSE06's band edges", "program": "VASP 6.6.1, with our DFT code for the band edges and the permittivity, and pydefect 0.10.1 for the correction", "known_error": "Twenty-four acceptors' levels were 0.26 eV from measured ones on average, and mostly too deep; formation energies were 0.5 eV off for Schottky and Frenkel pairs, nearly all in halides, and a like calculation of neutral oxygen vacancies was 0.8 eV off."}, "notes": ["Charges from +1 to −1 were calculated, in a supercell of 60 atoms whose images lie 11.0 Å apart. There, at one mean-value k-point, away from Γ, VASP relaxed ten defect structures with PBEsol, and then, with r²SCAN, the best at each charge that the defect held. A relaxation stops, often at its first step in the second functional, once it is predicted to gain under 4 meV more in the first or 8 meV in the second, and that gain is counted. One that runs out of steps may have up to 50 meV left. The size correction (after Kumagai and Oba) uses a static permittivity of 14.3 to 16.9 by axis.", "This Mg has no valence electron left to give once the defect's charge is −1, so at +1 the further holes are on the host's atoms. Only the nearest neighbours are listed, so longer bonds may be left out.", "The remaining notes are on the crystal's structure and ground state.", "Nd and Er are calculated as trivalent, with their 4f electrons held in the core, so those moments and levels are left out. Their PAW files are pslibrary's, regenerated with an added f projector that was set by agreement with VASP.", "The gap in r²SCAN is typically 20 to 30% too narrow, by our tests."], "caution": "Some of these results are doubtful; see the notes after them.", "structure": {"cell": {"a": 10.992, "b": 3.952, "c": 11.262, "beta": 108.85}, "sites": [["Nd", "2e", 0.0492, 0.25, 0.1952], ["Er", "2e", 0.1614, 0.25, 0.5868], ["Er", "2e", 0.4412, 0.25, 0.3328], ["Er", "2e", 0.6801, 0.25, 0.0019], ["S", "2e", 0.1186, 0.25, 0.9635], ["S", "2e", 0.3944, 0.25, 0.5584], ["S", "2e", 0.4777, 0.25, 0.1117], ["S", "2e", 0.7343, 0.25, 0.7719], ["S", "2e", 0.8027, 0.25, 0.2513], ["S", "2e", 0.9182, 0.25, 0.5932]], "relaxed_in": "r²SCAN", "starting_structure": "a calculated one from the Materials Project"}, "values": {"host_band_gap_eV": 1.8, "stable_charges": [1, -1], "transition_levels": [{"charges": "+1/-1", "above_valence_band_eV": 0.45, "below_conduction_band_eV": 1.35}], "formation_energy_with_fermi_level_at_valence_band_top_eV": {"+1": 1.12, "-1": 2.02}, "formation_energy_with_fermi_level_in_mid_gap_eV": 1.12, "growth_for_these_energies": {"favours_the_defect": "most", "chemical_potentials_from_elements_at_0_K_eV": {"Mg": -3.37, "Nd": -6.14}, "in_equilibrium_with": ["elemental S", "solid Er₂S₃ (structure by analogy)", "solid Er₂MgS₄ from the Materials Project"]}}, "ground_state": {"method": "r²SCAN", "program": "our DFT code", "energy_above_hull_meV_per_atom": 0, "magnetic_order_without_4f_moments": "none"}, "notes_on_the_results": {"notes": ["Aligned by the mean electrostatic potential, HSE06's valence-band top lies 0.36 eV below r²SCAN's, and its conduction-band bottom 0.11 eV above r²SCAN's, whose gap is 1.33 eV with the supercell's settings. The 4f electrons of Nd and Er are held in the core, so any band edge, level or trapping that they would bring is left out. Unless it is said below, a deep level stays put while those edges move, so its depth changes by that edge's shift.", "The level (+1/−1) takes more than one electron at once (negative U), and there the charge 0 lies 0.10 eV higher with its hole self-trapped (and its self-interaction taken out).", "At a charge of −1, it has 4 S at 2.53 to 2.83 Å, where Nd had 8 S at 2.89 to 3.03 Å (of which 4 S are now 3.35 to 3.58 Å away), and lies 0.6 Å off the site. At a charge of +1, it has 5 S at 2.48 to 3.07 Å, where Nd had 8 S at 2.89 to 3.03 Å (of which 3 S are now 3.23 to 3.92 Å away), and lies 0.8 Å off the site, and one S atom has moved 1.1 Å towards the defect's site, and two S have formed a bond of 2.11 Å.", "The following capture's numbers are only for information, and aren't settled, since one of its two states is never stable. At a charge of 0 the defect can capture an electron from the conduction-band bottom, which frees 1.45 eV. The atoms then move, by 5.6 amu^½ Å in mass-weighted distance, and give 0.76 eV to phonons, so the emission peaks at 0.70 eV. Of that relaxation, 0.19 eV is the correction for the cell's size, mostly for the ions' polarisation beyond it. The motion and its forces are only those within the cell. By the forces that set off that motion, the phonons' mean energy is 28 meV, and so the Huang–Rhys factor is 27. That makes the band 0.34 eV wide at half its height in the cold, and 0.49 eV at 300 K. The two states' parabolas cross 0.16 eV up, which is the classical barrier to capture without light. Any error in HSE06's gap passes into these energies. This capture is at the level (0/−1), 0.35 eV above the valence-band top and 1.45 eV below the conduction-band bottom. That isn't among the levels above, since the state at a charge of 0 misses being stable by 0.10 eV where it comes nearest. In that state the hole traps itself. It is shared by two S, which close from 3.51 to 2.92 Å and hold 45% and 20% of its orbital.", "With the Fermi level at the valence-band top, the formation energy is 1.67 eV at a charge of 0. By these runs that charge is never stable."]}, "run_times": {"this_property": ["Our DFT code, r²SCAN single point (20 atoms, 24 k-points): 19 s on 4 vCPUs (Intel Xeon).", "Our DFT code, HSE06 single point (20 atoms, 48 k-points): 1.9 min on 32 vCPUs (AMD EPYC).", "Our DFT code, r²SCAN single point with band energies (20 atoms, 48 k-points, bands at 4 k-points): 24 s on 4 vCPUs (Intel Xeon).", "Our DFT code, r²SCAN DFPT Γ-point phonons, permittivity and Born charges with their ground state (20 atoms, 48 k-points, 336-point k-mesh for the field's response in a reduced basis): 34 min on 16 vCPUs (Intel Xeon).", "pydefect, finite-size charge corrections, 18 runs: 2 to 4 s each on 4 vCPUs (AMD EPYC), summing to 48 s.", "Its runs, timed or not, include those on the perfect crystal, and any on an element, but not those behind its hull of competing phases."]}}